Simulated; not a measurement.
{"formula": "SrSn2Sb", "space_group": "P4/mmm", "property": "relaxed structure and formation energy", "method": {"name": "r²SCAN+rVV10", "program": "dft"}, "notes": ["A learned potential took the relaxation's first steps, and DFT finished it. No distortion of lower symmetry was looked for, except any that an order of spins or orbitals brings, so the crystal may be unstable against one.", "The values with spin–orbit coupling rest on a further run, with no atom moved. All the others leave it out.", "The hull is built from a list of measured and predicted phases of these elements, in the same method. Most of those were relaxed by a learned potential and then loosely by DFT, which in a few left the potential's cell as it was.", "The states at the Fermi level are averaged over about 0.1 eV.", "The formation energy is relative to fcc Sr (ferromagnetic in r²SCAN+rVV10, unlike the real metal; the moments lower that metal by about 8 meV per Sr atom), grey Sn and rhombohedral Sb.", "Our list of phases has no other structure of this formula, so none was compared."], "structure": {"cell": {"a": 4.723, "c": 5.079}, "sites": [["Sr", "1a", 0, 0, 0], ["Sn", "2e", 0, 0.5, 0.5], ["Sb", "1c", 0.5, 0.5, 0]], "relaxed_in": "r²SCAN+rVV10", "before_relaxation": {"source": "a calculated one from the Alexandria database", "space_group": "P4/mmm", "cell": {"a": 4.781, "c": 5.114}, "sites": [["Sr", "1a", 0, 0, 0], ["Sn", "2e", 0, 0.5, 0.5], ["Sb", "1c", 0.5, 0.5, 0]]}}, "values": {"formation_energy_eV_per_atom": -0.455, "energy_above_hull_meV_per_atom": 134, "cohesive_energy_eV_per_atom": 3.37, "band_gap_eV": 0.0, "states_at_fermi_level_per_eV_per_atom": 0.54, "unenhanced_sommerfeld_coefficient_mJ_per_K2_per_mol_of_atoms": 1.28, "density_g_per_cm3": 6.55, "volume_Å3_per_atom": 28.33, "magnetic_order": "none", "formation_energy_with_spin_orbit_eV_per_atom": -0.456, "band_gap_with_spin_orbit_eV": 0.0, "states_at_fermi_level_with_spin_orbit_per_eV_per_atom": 0.56, "dimensions_of_bonding": 3, "is_polar": false, "nearest_neighbours_Å": {"Sn–Sn": 3.34, "Sr–Sb": 3.34}, "neighbours": {"Sr": "4 Sb at 3.34 Å and 8 Sn at 3.47 Å [cuboctahedron]", "Sn": "4 Sn at 3.34 Å, 4 Sr at 3.47 Å and 4 Sb at 3.47 Å", "Sb": "4 Sr at 3.34 Å and 8 Sn at 3.47 Å [cuboctahedron]"}, "lowest_mixture_of_other_formulas": [{"formula": "Sn", "share_of_atoms": 0.427}, {"formula": "Sr14Sn3Sb12", "space_group": "R3", "share_of_atoms": 0.302, "formation_energy_eV_per_atom": -1.116, "structure_is_by_analogy": true}, {"formula": "Sr5Sn2Sb6", "space_group": "Pbam", "share_of_atoms": 0.271, "formation_energy_eV_per_atom": -0.931, "structure_is_by_analogy": true}], "energy_above_that_mixture_meV_per_atom": 134}, "notes_on_the_results": {"notes": ["No moments survive from a start with parallel spins."], "on_the_method": {"known_error": "On compounds with a large volume per atom in our tests, it missed measured formation enthalpies by 0.06 eV per atom and volumes by 1.7% on average. Its competing phases and elements may have used any of our builds. Put on one zero, their energies agreed within 0.13 meV per atom in nine of ten, but about one magnetic run in fifty ended in another state."}}, "run_times": {"relaxation_and_ground_state": ["The learned potential PET-MAD, first guess at the structure, which DFT may not use (4 atoms): 10 s on 4 vCPUs (AMD EPYC).", "r²SCAN+rVV10 single point, 3 runs (4 atoms): from 8 s (288 k-points, light settings) to 12 s (288 k-points, spin-polarised, light settings) on 4 vCPUs (AMD EPYC), summing to 29 s.", "r²SCAN+rVV10 relaxation (4 atoms, 320 k-points, 5 steps): 10 s on 4 vCPUs (AMD EPYC).", "r²SCAN+rVV10 relaxation (4 atoms, 1,764 k-points, 5 steps): 10 s on 16 vCPUs (AMD EPYC).", "r²SCAN+rVV10 single point with band energies (4 atoms, 360 k-points, bands at 193 k-points): 9 s on 4 vCPUs (AMD EPYC).", "r²SCAN+rVV10 single point with density of states (4 atoms, 1,296 k-points): 14 s on 4 vCPUs (AMD EPYC).", "r²SCAN+rVV10+SOC single point with density of states (4 atoms, 1,296 k-points): 14 s on 16 vCPUs (AMD EPYC).", "Together these used 11 vCPU-minutes."]}}